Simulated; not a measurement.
{"material": "monolayer WSSe (S side down) on Bi(0001)", "family": "contacts to monolayer semiconductors", "design": {"channel": "S-down-WSSe", "contact": "Bi", "face": null}, "system": "monolayer WSSe (S side down) on Bi(0001)", "channel": "WSSe (S side down)", "contact": "Bi", "contact_structure": "arsenic type", "contact_face": "(0001)", "method": "One unstrained sheet on a slab of the contact, relaxed in r²SCAN+rVV10 by our DFT code, with 0.1 eV of Gaussian smearing, from a structure that the learned potential PET-MAD had chosen and relaxed. The free sheet's HSE06 band edges, with spin–orbit shifts from r²SCAN in VASP, are placed by the electrostatic potential at the sheet's innermost atoms. The values are the cells' weighted mean.", "check_against_measurements": {"summary": "Against published spectra of 18 monolayers on clean conductors (such as those of Bruix et al.), hole barriers were 0.20 eV off (root mean square, and 0.64 at worst), and the change from one channel to another 0.13 eV off, while three monolayer transistors' electron barriers (Xing et al. and Liu et al.) were 0.16 to 0.63 eV under the calculated ones. The change from one contact to another is much less sure: in those spectra it was 0.23 eV off, no better than predicting no change (0.20), and in devices, mostly of thicker flakes that were calculated as one sheet, it was 0.34 eV off against 0.42, a gain that rests on one laboratory's series, with only 5 of 14 large calculated changes measured at half their size or more. One more measured contact gave no result, as its relaxation didn't settle. A later comparison, with one spectrum each of MoSSe, WSSe, PtTe₂, phosphorene, arsenene and PbI₂ (such as that of Sakano et al.), was worse: their hole barriers were 0.38 eV off (0.73 for phosphorene), and a change of channel 0.41 eV, against 0.73 for predicting none. Beyond those, only the dichalcogenides of Mo and W, PtSe₂, InSe and GaSe were compared. The other properties, the metallic compounds and most of the other contacts weren't.", "properties": {"electron barrier": {"bar": "missed, with an error of 0.23 eV in a change of contact in spectra, against 0.20 for predicting no change, though it met the bar in devices and, over all the spectra, for a change of channel", "least_change_taken_as_resolved": "0.45 eV"}, "hole barrier": {"bar": "missed, with an error of 0.23 eV in a change of contact in spectra, against 0.20 for predicting no change, though it met the bar in devices and, over all the spectra, for a change of channel", "least_change_taken_as_resolved": "0.45 eV"}}, "failed": {"a barrier's change between two contacts, against spectra": "an error in a change of 0.23 eV, against a bar of 0.40 and 0.20 for predicting no change, though it beat that against devices"}}, "limits": "This is an ideal, clean and static contact to an undoped sheet, unlike a metal that is evaporated straight onto one. The free sheet's edges are moved rigidly, which leaves out the contact's screening of the gap and the mixing of their states. Barriers read from transistors can be far lower. Only pure Fe, Co and Ni have spin, and no charge density wave is looked for, though a contact's free top layer can relax into one. The sheet can shift one thin slab's work function by up to about 0.3 eV.", "notes": ["its edges are moved with the potential at its middle, so once carriers enter a band that lies on one side, the barriers can be off by about 0.3 eV"], "definitions": "The electron barrier is the sheet's conduction edge less the Fermi level, and the hole barrier the Fermi level less its valence edge. The spacing is between the two facing planes of atoms. The work of separation parts the two without letting either relax.", "free_sheet": {"structure": "Janus 2H", "lattice_A": [3.233, 3.233], "ionisation_energy_eV": 5.964, "electron_affinity_eV": 4.034}, "values": {"electron_barrier_eV": 0.147, "hole_barrier_eV": 1.783, "work_function_of_slab_underside_eV": 3.914, "vacuum_level_change_on_adding_sheet_eV": -0.437, "rigid_work_of_separation_J_per_m2": 0.277, "spacing_between_outer_planes_A": 3.338}, "cells": [{"contact_thickness": "6 planes", "contact_strains": [-0.0252, -0.0252], "area_A2": 117.67, "weight": 0.5, "values": {"electron_barrier_eV": 0.143, "hole_barrier_eV": 1.787, "work_function_of_slab_underside_eV": 3.899, "vacuum_level_change_on_adding_sheet_eV": -0.426, "rigid_work_of_separation_J_per_m2": 0.277, "spacing_between_outer_planes_A": 3.328}, "largest_force_eV_per_A": 0.009, "structure_from_learned_potential": {"cell_A": [[-3.233, 11.199, 0.0], [-8.082, -8.4, 0.0], [0.0, 0.0, 30.792]], "symbols": ["W", "S", "Se", "W", "S", "Se", "W", "S", "Se", "W", "S", "Se", "W", "S", "Se", "W", "S", "Se", "W", "S", "Se", "W", "S", "Se", "W", "S", "Se", "W", "S", "Se", "W", "S", "Se", "W", "S", "Se", "W", "S", "Se", "Bi", "Bi", "Bi", "Bi", "Bi", "Bi", "Bi", "Bi", "Bi", "Bi", "Bi", "Bi", "Bi", "Bi", "Bi", "Bi", "Bi", "Bi", "Bi", "Bi", "Bi", "Bi", "Bi", "Bi", "Bi", "Bi", "Bi", "Bi", "Bi", "Bi", "Bi", "Bi", "Bi", "Bi", "Bi", "Bi", "Bi", "Bi", "Bi", "Bi", "Bi", "Bi"], "positions_A": [[-16.475, -4.161, 22.085], [-16.465, -2.305, 20.547], [-16.478, -2.287, 23.769], [-18.091, -1.363, 22.056], [-18.09, 0.504, 20.525], [-18.093, 0.503, 23.753], [-19.709, 1.437, 22.056], [-19.7, 3.313, 20.543], [-19.716, 3.296, 23.767], [-14.857, -1.363, 22.068], [-14.859, 0.497, 20.529], [-14.856, 0.508, 23.756], [-16.476, 1.436, 22.059], [-16.483, 3.311, 20.551], [-16.472, 3.295, 23.772], [-18.093, 4.237, 22.087], [-18.086, 6.104, 20.582], [-18.093, 6.103, 23.792], [-13.242, 1.437, 22.052], [-13.246, 3.307, 20.529], [-13.237, 3.299, 23.756], [-14.86, 4.235, 22.072], [-14.87, 6.101, 20.556], [-14.847, 6.1, 23.775], [-16.474, 7.035, 22.094], [-16.474, 8.888, 20.554], [-16.47, 8.913, 23.774], [-10.01, 1.439, 22.062], [-9.996, 3.308, 20.543], [-10.017, 3.302, 23.766], [-11.626, 4.237, 22.057], [-11.624, 6.102, 20.524], [-11.623, 6.103, 23.754], [-13.242, 7.035, 22.061], [-13.242, 8.899, 20.527], [-13.239, 8.903, 23.755], [-14.857, 9.836, 22.06], [-14.853, 11.701, 20.526], [-14.861, 11.704, 23.754], [-0.019, 0.005, 17.355], [-2.515, 3.601, 17.335], [-4.375, -0.417, 17.342], [-6.246, -4.381, 17.339], [-5.078, 7.235, 17.35], [-6.947, 3.199, 17.314], [-8.788, -0.806, 17.344], [-6.695, 0.647, 15.684], [-9.27, 4.279, 15.678], [-2.999, 8.684, 15.672], [-4.84, 4.687, 15.7], [-8.545, -3.322, 15.655], [-2.317, 1.065, 15.669], [-4.156, -2.941, 15.664], [-9.006, 1.733, 13.019], [-8.313, -5.866, 13.019], [-2.078, -1.467, 13.019], [-7.159, 5.733, 13.019], [-2.771, 6.133, 13.019], [-4.619, 2.133, 13.019], [-6.466, -1.867, 13.019], [-4.388, -0.4, 11.357], [-6.928, 3.2, 11.357], [-8.775, -0.8, 11.357], [-2.54, 3.6, 11.357], [-6.235, -4.4, 11.357], [0.0, 0.0, 11.357], [-5.08, 7.2, 11.357], [-6.697, 0.667, 8.668], [-9.237, 4.266, 8.668], [-3.002, 8.666, 8.668], [-4.85, 4.666, 8.668], [-8.544, -3.333, 8.668], [-2.309, 1.067, 8.668], [-4.157, -2.933, 8.668], [-2.078, -1.467, 7.0], [-4.619, 2.133, 7.0], [-6.466, -1.867, 7.0], [-8.313, -5.866, 7.0], [-7.159, 5.733, 7.0], [-9.006, 1.733, 7.0], [-2.771, 6.133, 7.0]]}, "structure_after_dft": {"cell_A": [[-3.233, 11.199, 0.0], [-8.082, -8.4, 0.0], [0.0, 0.0, 30.792]], "symbols": ["W", "S", "Se", "W", "S", "Se", "W", "S", "Se", "W", "S", "Se", "W", "S", "Se", "W", "S", "Se", "W", "S", "Se", "W", "S", "Se", "W", "S", "Se", "W", "S", "Se", "W", "S", "Se", "W", "S", "Se", "W", "S", "Se", "Bi", "Bi", "Bi", "Bi", "Bi", "Bi", "Bi", "Bi", "Bi", "Bi", "Bi", "Bi", "Bi", "Bi", "Bi", "Bi", "Bi", "Bi", "Bi", "Bi", "Bi", "Bi", "Bi", "Bi", "Bi", "Bi", "Bi", "Bi", "Bi", "Bi", "Bi", "Bi", "Bi", "Bi", "Bi", "Bi", "Bi", "Bi", "Bi", "Bi", "Bi", "Bi"], "positions_A": [[-16.467, -4.159, 22.113], [-16.456, -2.309, 20.563], [-16.474, -2.279, 23.789], [-18.084, -1.36, 22.069], [-18.085, 0.509, 20.534], [-18.089, 0.506, 23.764], [-19.704, 1.441, 22.069], [-19.691, 3.324, 20.56], [-19.717, 3.296, 23.786], [-14.85, -1.361, 22.088], [-14.856, 0.498, 20.538], [-14.85, 0.514, 23.77], [-16.47, 1.441, 22.073], [-16.484, 3.324, 20.569], [-16.465, 3.294, 23.794], [-18.088, 4.242, 22.117], [-18.079, 6.109, 20.611], [-18.091, 6.105, 23.825], [-13.237, 1.439, 22.062], [-13.246, 3.313, 20.538], [-13.229, 3.298, 23.77], [-14.856, 4.237, 22.092], [-14.876, 6.105, 20.577], [-14.836, 6.1, 23.8], [-16.47, 7.037, 22.128], [-16.473, 8.881, 20.574], [-16.464, 8.921, 23.798], [-10.004, 1.442, 22.079], [-9.983, 3.313, 20.558], [-10.017, 3.303, 23.785], [-11.619, 4.239, 22.07], [-11.622, 6.105, 20.536], [-11.616, 6.105, 23.767], [-13.238, 7.036, 22.077], [-13.242, 8.901, 20.539], [-13.234, 8.905, 23.769], [-14.854, 9.837, 22.076], [-14.848, 11.703, 20.535], [-14.858, 11.707, 23.768], [-0.016, -0.007, 17.243], [-2.498, 3.607, 17.226], [-4.376, -0.423, 17.236], [-6.26, -4.379, 17.227], [-5.079, 7.236, 17.236], [-6.949, 3.191, 17.197], [-8.783, -0.827, 17.232], [-6.696, 0.637, 15.573], [-9.27, 4.28, 15.569], [-2.992, 8.674, 15.564], [-4.833, 4.68, 15.596], [-8.542, -3.326, 15.524], [-2.315, 1.063, 15.57], [-4.161, -2.943, 15.557], [-9.006, 1.733, 12.996], [-8.313, -5.866, 12.996], [-2.078, -1.467, 12.996], [-7.159, 5.733, 12.996], [-2.771, 6.133, 12.996], [-4.619, 2.133, 12.996], [-6.466, -1.867, 12.996], [-4.388, -0.4, 11.342], [-6.928, 3.2, 11.342], [-8.775, -0.8, 11.342], [-2.54, 3.6, 11.342], [-6.235, -4.4, 11.342], [0.0, 0.0, 11.342], [-5.08, 7.2, 11.342], [-6.697, 0.667, 8.758], [-9.237, 4.266, 8.758], [-3.002, 8.666, 8.758], [-4.85, 4.666, 8.758], [-8.544, -3.333, 8.758], [-2.309, 1.067, 8.758], [-4.157, -2.933, 8.758], [-2.078, -1.467, 7.1], [-4.619, 2.133, 7.1], [-6.466, -1.867, 7.1], [-8.313, -5.866, 7.1], [-7.159, 5.733, 7.1], [-9.006, 1.733, 7.1], [-2.771, 6.133, 7.1]]}}, {"contact_thickness": "8 planes", "contact_strains": [-0.0252, -0.0252], "area_A2": 117.67, "weight": 0.5, "values": {"electron_barrier_eV": 0.15, "hole_barrier_eV": 1.78, "work_function_of_slab_underside_eV": 3.929, "vacuum_level_change_on_adding_sheet_eV": -0.448, "rigid_work_of_separation_J_per_m2": 0.278, "spacing_between_outer_planes_A": 3.348}, "largest_force_eV_per_A": 0.016, "structure_from_learned_potential": {"cell_A": [[-3.233, 11.199, 0.0], [-8.082, -8.4, 0.0], [0.0, 0.0, 35.091]], "symbols": ["W", "S", "Se", "W", "S", "Se", "W", "S", "Se", "W", "S", "Se", "W", "S", "Se", "W", "S", "Se", "W", "S", "Se", "W", "S", "Se", "W", "S", "Se", "W", "S", "Se", "W", "S", "Se", "W", "S", "Se", "W", "S", "Se", "Bi", "Bi", "Bi", "Bi", "Bi", "Bi", "Bi", "Bi", "Bi", "Bi", "Bi", "Bi", "Bi", "Bi", "Bi", "Bi", "Bi", "Bi", "Bi", "Bi", "Bi", "Bi", "Bi", "Bi", "Bi", "Bi", "Bi", "Bi", "Bi", "Bi", "Bi", "Bi", "Bi", "Bi", "Bi", "Bi", "Bi", "Bi", "Bi", "Bi", "Bi", "Bi", "Bi", "Bi", "Bi", "Bi", "Bi", "Bi", "Bi", "Bi", "Bi", "Bi", "Bi", "Bi", "Bi", "Bi"], "positions_A": [[-16.465, -4.159, 26.384], [-16.455, -2.303, 24.845], [-16.468, -2.284, 28.067], [-18.082, -1.36, 26.354], [-18.08, 0.507, 24.822], [-18.084, 0.505, 28.051], [-19.7, 1.44, 26.354], [-19.691, 3.316, 24.842], [-19.707, 3.298, 28.065], [-14.847, -1.361, 26.367], [-14.85, 0.5, 24.827], [-14.847, 0.51, 28.054], [-16.467, 1.438, 26.357], [-16.474, 3.314, 24.849], [-16.462, 3.297, 28.07], [-18.084, 4.239, 26.385], [-18.076, 6.107, 24.881], [-18.084, 6.105, 28.091], [-13.233, 1.439, 26.351], [-13.236, 3.31, 24.827], [-13.228, 3.301, 28.055], [-14.851, 4.236, 26.37], [-14.86, 6.103, 24.855], [-14.837, 6.102, 28.074], [-16.464, 7.038, 26.392], [-16.464, 8.89, 24.853], [-16.46, 8.915, 28.072], [-10.0, 1.442, 26.361], [-9.986, 3.311, 24.841], [-10.008, 3.305, 28.065], [-11.617, 4.24, 26.355], [-11.615, 6.105, 24.822], [-11.613, 6.106, 28.052], [-13.232, 7.037, 26.36], [-13.233, 8.901, 24.825], [-13.229, 8.905, 28.054], [-14.847, 9.838, 26.359], [-14.843, 11.703, 24.825], [-14.851, 11.706, 28.053], [-0.017, 0.009, 21.65], [-2.511, 3.603, 21.635], [-4.373, -0.415, 21.639], [-6.243, -4.378, 21.636], [-5.075, 7.239, 21.648], [-6.947, 3.202, 21.612], [-8.786, -0.804, 21.642], [-6.694, 0.65, 19.98], [-9.267, 4.283, 19.97], [-2.996, 8.687, 19.967], [-4.836, 4.689, 19.999], [-8.543, -3.319, 19.95], [-2.316, 1.068, 19.963], [-4.154, -2.939, 19.958], [-9.006, 1.733, 17.317], [-8.313, -5.866, 17.317], [-2.078, -1.467, 17.317], [-7.159, 5.733, 17.317], [-2.771, 6.133, 17.317], [-4.619, 2.133, 17.317], [-6.466, -1.867, 17.317], [-4.388, -0.4, 15.655], [-6.928, 3.2, 15.655], [-8.775, -0.8, 15.655], [-2.54, 3.6, 15.655], [-6.235, -4.4, 15.655], [0.0, 0.0, 15.655], [-5.08, 7.2, 15.655], [-6.697, 0.667, 13.006], [-9.237, 4.266, 13.006], [-3.002, 8.666, 13.006], [-4.85, 4.666, 13.006], [-8.544, -3.333, 13.006], [-2.309, 1.067, 13.006], [-4.157, -2.933, 13.006], [-2.078, -1.467, 11.345], [-4.619, 2.133, 11.345], [-6.466, -1.867, 11.345], [-8.313, -5.866, 11.345], [-7.159, 5.733, 11.345], [-9.006, 1.733, 11.345], [-2.771, 6.133, 11.345], [-4.388, -0.4, 8.67], [-6.928, 3.2, 8.67], [-8.775, -0.8, 8.67], [-2.54, 3.6, 8.67], [-6.235, -4.4, 8.67], [0.0, 0.0, 8.67], [-5.08, 7.2, 8.67], [-3.002, 8.666, 7.0], [-2.309, 1.067, 7.0], [-4.157, -2.933, 7.0], [-9.237, 4.266, 7.0], [-4.85, 4.666, 7.0], [-6.697, 0.667, 7.0], [-8.544, -3.333, 7.0]]}, "structure_after_dft": {"cell_A": [[-3.233, 11.199, 0.0], [-8.082, -8.4, 0.0], [0.0, 0.0, 35.091]], "symbols": ["W", "S", "Se", "W", "S", "Se", "W", "S", "Se", "W", "S", "Se", "W", "S", "Se", "W", "S", "Se", "W", "S", "Se", "W", "S", "Se", "W", "S", "Se", "W", "S", "Se", "W", "S", "Se", "W", "S", "Se", "W", "S", "Se", "Bi", "Bi", "Bi", "Bi", "Bi", "Bi", "Bi", "Bi", "Bi", "Bi", "Bi", "Bi", "Bi", "Bi", "Bi", "Bi", "Bi", "Bi", "Bi", "Bi", "Bi", "Bi", "Bi", "Bi", "Bi", "Bi", "Bi", "Bi", "Bi", "Bi", "Bi", "Bi", "Bi", "Bi", "Bi", "Bi", "Bi", "Bi", "Bi", "Bi", "Bi", "Bi", "Bi", "Bi", "Bi", "Bi", "Bi", "Bi", "Bi", "Bi", "Bi", "Bi", "Bi", "Bi", "Bi", "Bi"], "positions_A": [[-16.457, -4.157, 26.4], [-16.447, -2.306, 24.852], [-16.464, -2.278, 28.078], [-18.074, -1.358, 26.36], [-18.075, 0.511, 24.824], [-18.079, 0.508, 28.055], [-19.694, 1.443, 26.36], [-19.682, 3.325, 24.849], [-19.706, 3.298, 28.075], [-14.84, -1.359, 26.378], [-14.846, 0.5, 24.828], [-14.84, 0.516, 28.06], [-16.461, 1.443, 26.363], [-16.473, 3.325, 24.858], [-16.455, 3.297, 28.083], [-18.079, 4.244, 26.405], [-18.069, 6.111, 24.898], [-18.081, 6.107, 28.112], [-13.227, 1.441, 26.352], [-13.236, 3.315, 24.828], [-13.22, 3.301, 28.06], [-14.846, 4.24, 26.382], [-14.866, 6.107, 24.866], [-14.828, 6.102, 28.089], [-16.46, 7.039, 26.416], [-16.463, 8.884, 24.862], [-16.455, 8.922, 28.086], [-9.995, 1.443, 26.368], [-9.975, 3.315, 24.847], [-10.006, 3.305, 28.074], [-11.61, 4.241, 26.36], [-11.612, 6.107, 24.826], [-11.606, 6.107, 28.057], [-13.228, 7.038, 26.368], [-13.232, 8.903, 24.83], [-13.224, 8.907, 28.06], [-14.844, 9.839, 26.366], [-14.839, 11.705, 24.825], [-14.848, 11.709, 28.057], [-0.016, -0.007, 21.513], [-2.499, 3.607, 21.495], [-4.377, -0.423, 21.505], [-6.26, -4.38, 21.495], [-5.08, 7.235, 21.505], [-6.95, 3.191, 21.468], [-8.783, -0.826, 21.501], [-6.697, 0.638, 19.841], [-9.269, 4.278, 19.836], [-2.994, 8.674, 19.832], [-4.836, 4.679, 19.864], [-8.542, -3.326, 19.793], [-2.316, 1.062, 19.839], [-4.162, -2.942, 19.825], [-9.006, 1.733, 17.261], [-8.313, -5.866, 17.261], [-2.078, -1.467, 17.261], [-7.159, 5.733, 17.261], [-2.771, 6.133, 17.261], [-4.619, 2.133, 17.261], [-6.466, -1.867, 17.261], [-4.388, -0.4, 15.603], [-6.928, 3.2, 15.603], [-8.775, -0.8, 15.603], [-2.54, 3.6, 15.603], [-6.235, -4.4, 15.603], [0.0, 0.0, 15.603], [-5.08, 7.2, 15.603], [-6.697, 0.667, 13.046], [-9.237, 4.266, 13.046], [-3.002, 8.666, 13.046], [-4.85, 4.666, 13.046], [-8.544, -3.333, 13.046], [-2.309, 1.067, 13.046], [-4.157, -2.933, 13.046], [-2.078, -1.467, 11.389], [-4.619, 2.133, 11.389], [-6.466, -1.867, 11.389], [-8.313, -5.866, 11.389], [-7.159, 5.733, 11.389], [-9.006, 1.733, 11.389], [-2.771, 6.133, 11.389], [-4.388, -0.4, 8.807], [-6.928, 3.2, 8.807], [-8.775, -0.8, 8.807], [-2.54, 3.6, 8.807], [-6.235, -4.4, 8.807], [0.0, 0.0, 8.807], [-5.08, 7.2, 8.807], [-3.002, 8.666, 7.149], [-2.309, 1.067, 7.149], [-4.157, -2.933, 7.149], [-9.237, 4.266, 7.149], [-4.85, 4.666, 7.149], [-6.697, 0.667, 7.149], [-8.544, -3.333, 7.149]]}}], "notes_on_the_results": {"notes": ["the sheet is polar, so its ionisation energy and affinity are those of the side that faces the contact; on the free sheet's far side the vacuum level differs from that side's by −0.71 eV, in r²SCAN", "in the slab's own method the sheet's conduction edge lies at +0.01 eV from the Fermi level, so with 0.1 eV of smearing electrons enter that band and hold the Fermi level there; the electron barrier uses HSE06's edge with its spin–orbit shift, which lies at +0.14 eV from that one"]}, "run_times": ["starting structure from the learned potential PET-MAD, 2 runs (81 to 95 atoms): 62 to 68 s each on 16 vCPUs (Intel Xeon).", "r²SCAN+rVV10 relaxation in our DFT code, 2 runs (81 to 95 atoms): 434 to 1,041 s each on 16 vCPUs (AMD EPYC).", "r²SCAN+rVV10 single point in our DFT code, 2 runs (81 to 95 atoms): 87 to 125 s each on 60 vCPUs (AMD EPYC).", "r²SCAN+rVV10 single points on the whole and its two parts in our DFT code, 2 runs (81 to 95 atoms): 308 to 322 s each on 16 vCPUs (AMD EPYC)."]}